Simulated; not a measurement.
{"formula": "Sr2Cu(PO4)2", "space_group": "C2/m", "property": "lattice thermal conductivity", "of": {"temperature_K": 600}, "method": {"name": "the phonons' Boltzmann equation with three-phonon, four-phonon and isotope scattering but none by spins, and wave-like tunnelling between branches, on forces from r²SCAN", "program": "The DFT code, phono3py 4.13 and FourPhonon 1.3, with our own scripts for the force constants", "known_error": "In our test of r²SCAN near 300 K on 7 crystals with such strongly damped phonons, it was typically a factor of 1.4 from the measured value, and mostly too low. None of those was a metal or a magnet, or held hydrogen."}, "notes": ["The crystal is taken as perfectly ordered, and any mixing of its elements on one kind of site, as in a solid solution, would usually lower the conductivity, and greatly if their masses differ widely.", "The conductivity is a mean over directions, for the perfect lattice as it is at 0 K, whether or not that survives to this temperature.", "The force constants were fitted to the forces in 54 randomly displaced supercells, with Born charges found by perturbation theory with PBEsol+U, on the crystal as relaxed in that, with a U of 7 eV on Cu.", "The strongest bonds set the cubic forces' share, which says little of a loosely held atom.", "The carriers' medians are weighted by the heat that each mode carries, and that of the free path needn't be the product of the other two. These medians follow whichever modes still carry the heat, so more scattering can raise them.", "Branches are counted from the lowest at each wavevector.", "The phonons' mesh has 630 wavevectors, and a listed mode's share of the heat is that of all its equivalent wavevectors together. The modes nearest Γ also stand for the longer waves that the mesh misses, so their shares, and those of the lowest frequencies, depend on the mesh. The four-phonon rates are sampled at random, so the lifetime and share of a mode that is scattered mostly that way can be far off.", "Tunnelling between branches is in the conductivity, and is left out of the shares of the heat and of the medians.", "The grains' walls are taken to scatter every phonon. The values by axis within one grain have the bulk crystal's tunnelling.", "An element's sites are numbered in the order in which the structure lists them.", "The heat capacity and the diffusivity too are the vibrations' alone.", "Wavevectors q are in the reciprocal axes of the conventional cell.", "The remaining notes are on the crystal's structure and ground state.", "r²SCAN can choose the wrong magnetic order, or give one to a crystal that really has none."], "caution": "Some of these results are doubtful; see the notes after them.", "structure": {"cell": {"a": 11.535, "b": 5.081, "c": 6.577, "beta": 106.52}, "sites": [["Sr", "4i", 0.3287, 0, 0.2836], ["Cu", "2a", 0, 0, 0], ["P", "4i", 0.3576, 0, 0.7914], ["O", "4i", 0.2288, 0, 0.6403], ["O", "4i", 0.451, 0, 0.6696], ["O", "8j", 0.1301, 0.2547, 0.061]], "relaxed_in": "r²SCAN", "starting_structure": "a calculated one from the Materials Project"}, "values": {"conductivity_W_per_m_K": 1.6, "conductivity_by_axis_W_per_m_K": {"a": 1.6, "b": 1.9, "c": 1.3}, "isotopically_pure_conductivity_W_per_m_K": 1.6, "conductivity_in_100_nm_grains_W_per_m_K": 1.5, "conductivity_by_axis_within_one_100_nm_grain_W_per_m_K": {"a": 1.4, "b": 1.8, "c": 1.2}, "frequency_below_which_heat_is_carried_in_100_nm_grains_cm-1": {"50%": 71, "90%": 439}, "percent_of_heat_by_the_lowest_three_branches_in_100_nm_grains": 66, "lattice_thermal_diffusivity_mm2_per_s": 0.63, "isochoric_heat_capacity_MJ_per_m3_K": 2.57, "heat_carriers": {"median_free_path_nm": 5.7, "median_speed_km_per_s": 2.8, "median_lifetime_ps": 1.9, "percent_of_heat_capacity_that_carries_half_the_heat": 1.3}, "frequency_below_which_heat_is_carried_cm-1": {"50%": 65, "90%": 336}, "percent_of_heat_by_frequency_cm-1": {"0 to 100": 71, "100 to 200": 14, "200 to 300": 4, "300 to 400": 2, "400 to 500": 2, "500 to 600": 2, "600 to 700": 1, "over 700": 5}, "percent_of_heat_by_branch": {"1": 20, "2": 28, "3": 22, "4": 3, "5": 2, "6": 1, "7 to 39": 24}, "modes_that_carry_the_most_heat": [{"branch": 3, "at": "q = (1/5, 0, 0)", "equivalent_wavevectors": 2, "frequency_cm-1": 35, "speed_km_per_s": 5.8, "lifetime_ps": 12, "percent_of_heat": 3.6}, {"branch": 2, "at": "q = (1/5, 0, 0)", "equivalent_wavevectors": 2, "frequency_cm-1": 18, "speed_km_per_s": 2.9, "lifetime_ps": 43, "percent_of_heat": 3.2}, {"branch": 2, "at": "q = (0, 0, 1/7)", "equivalent_wavevectors": 2, "frequency_cm-1": 22, "speed_km_per_s": 2.9, "lifetime_ps": 24, "percent_of_heat": 2.4}, {"branch": 3, "at": "q = (0, 1/9, 0)", "equivalent_wavevectors": 2, "frequency_cm-1": 49, "speed_km_per_s": 6.0, "lifetime_ps": 4.5, "percent_of_heat": 2.0}, {"branch": 2, "at": "q = (1/5, 1/9, 0)", "equivalent_wavevectors": 4, "frequency_cm-1": 33, "speed_km_per_s": 3.5, "lifetime_ps": 7.3, "percent_of_heat": 1.6}, {"branch": 1, "at": "q = (1/5, 1/9, 0)", "equivalent_wavevectors": 4, "frequency_cm-1": 22, "speed_km_per_s": 2.6, "lifetime_ps": 13, "percent_of_heat": 1.6}, {"branch": 3, "at": "q = (0, 1/9, 1/7)", "equivalent_wavevectors": 4, "frequency_cm-1": 54, "speed_km_per_s": 5.2, "lifetime_ps": 2.8, "percent_of_heat": 1.5}, {"branch": 3, "at": "q = (0, 0, 1/7)", "equivalent_wavevectors": 2, "frequency_cm-1": 39, "speed_km_per_s": 5.1, "lifetime_ps": 4.8, "percent_of_heat": 1.4}], "heat_capacity_weighted_anharmonic_linewidth_percent_of_frequency": 5.8, "cubic_forces_at_classical_thermal_displacements_percent_of_harmonic": 20, "four_phonon_percent_of_heat_carrying_phonons_scattering": 26, "tunnelling_percent_of_conductivity": 26}, "ground_state": {"method": "r²SCAN", "program": "dft", "energy_above_hull_meV_per_atom": 0, "magnetic_order": "antiferromagnetic"}, "notes_on_the_results": {"notes": ["The forces are those of the antiferromagnetic state that was calculated, at 0 K. Its spins then have less symmetry than the crystal, so the fit averages the force constants over their domains, and misses the harmonic forces by 0.6%. Heat that the spins carry is left out, and so is their scattering of phonons. That scattering would lower the lattice's part, above all where the spins are disordered. In our test at 300 K, MnF₂, MnO and MnTe, and NiO and Fe₂O₃ with a U, came out at 0.7 to 1.4 times their measured conductivities, but Cr₂O₃ at 3.4 times.", "The conductivity would be 33% higher without four-phonon scattering, and unchanged in the relaxation-time approximation.", "Our own correction for the longest sound waves, which phono3py's mesh samples poorly, gives 9% of the conductivity.", "Tunnelling isn't calculated again for the mean values without four-phonon scattering, with one isotope of each element and in grains, but is held at 0.41 W/(m K).", "By the fitted force constants, the lowest optical mode at Γ is 91 cm⁻¹, moving the atoms mostly along b, with 62% of its kinetic energy on Sr and 28% on O (19% on O2); and the lowest mode of the waves that double the cell, at q = (0, 0, 1/2), is 51 cm⁻¹, moving the atoms mostly along b, with 43% of its kinetic energy on Sr, 26% on O (20% on O3), 18% on Cu and 13% on P.", "At 600 K its phonons are strongly damped. Heat then also shifts their frequencies, which is left out, and can change the value by a third or more.", "A separate calculation of its harmonic spectrum, by frozen waves, found no imaginary mode at its own wavevectors.", "The remaining notes are on the crystal's structure and ground state.", "Without a U, the gap in r²SCAN of a compound with moments on an open d shell can be several times too narrow."]}, "run_times": {"this_property": ["Drawing of randomly displaced supercells: 3 s on 4 vCPUs (AMD EPYC).", "r²SCAN single point, 58 runs (spin-polarised): from 22 s (78 atoms, 6 k-points) to 2.1 min (130 atoms, 12 k-points) on 16 vCPUs, summing to 51 min.", "PBEsol+U single point, 3 runs (26 atoms, spin-polarised): from 7 s (32 k-points) to 14 s (108 k-points) on 16 vCPUs (AMD EPYC), summing to 30 s.", "PBEsol+U search for the lowest filling of the orbitals (26 atoms, 12 k-points, spin-polarised, light settings): 20 s on 4 vCPUs (AMD EPYC).", "PBEsol+U relaxation (26 atoms, 32 k-points, spin-polarised, 7 steps): 17 s on 16 vCPUs (AMD EPYC).", "PBEsol+U single point with band energies, 3 runs (26 atoms, 108 k-points, spin-polarised): from 18 s (bands at 15 k-points) to 52 s (bands at 135 k-points) on 16 vCPUs (AMD EPYC), summing to 1.8 min.", "PBEsol+U DFPT permittivity and Born charges with their ground state (26 atoms, 48 k-points, 96-point k-mesh for the field's response in a reduced basis, spin-polarised): 5.9 min on 16 vCPUs (AMD EPYC).", "phono3py and FourPhonon, phonon Boltzmann transport with three-phonon scattering and randomly sampled four-phonon processes, after a fit of force constants to given forces (13 atoms, 630 three-phonon q-points): 5.8 min on 16 vCPUs (Intel Xeon).", "Together these used 17 vCPU-hours."]}}